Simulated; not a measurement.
{"formula": "C13H8AgF3N2O3S2", "space_group": "P-1", "property": "effective masses", "method": {"name": "r²SCAN+rVV10 without spin–orbit coupling or phonons, as the bare bands' conductivity masses, averaged over each edge's carriers at 300 K", "program": "The DFT code and BoltzTraP2 26.3.1"}, "notes": ["A carrier's mass is the harmonic mean over directions.", "The distance to the next band is the least at one k-point, among the states within 0.1 eV of the edge.", "A density-of-states mass gives the effective density of states at 300 K, and can lie under the conductivity mass where a band isn't parabolic.", "Values are capped at 50 mₑ. A heavier mass is only rough, and the interpolation's noise can make it far too light.", "Coordinates of k are in the reciprocal axes of the conventional cell.", "The remaining notes are on the crystal's structure and ground state.", "r²SCAN+rVV10 puts Cu's and Ag's filled d levels too high, so such a compound's gap is typically 0.6 to 1.1 eV too narrow, and can close."], "caution": "Some of these results are doubtful; see the notes after them.", "structure": {"cell": {"a": 7.96, "b": 9.724, "c": 10.218, "alpha": 110.65, "beta": 100.42, "gamma": 97.08}, "sites": [["Ag", "2i", 0.2142, 0.3489, 0.3733], ["C", "2i", 0.0125, 0.9818, 0.1951], ["C", "2i", 0.0036, 0.7646, 0.3216], ["C", "2i", 0.1, 0.1565, 0.8742], ["C", "2i", 0.1054, 0.2633, 0.811], ["C", "2i", 0.1227, 0.0123, 0.3291], ["C", "2i", 0.1188, 0.9028, 0.3901], ["C", "2i", 0.2488, 0.5283, 0.1767], ["C", "2i", 0.3257, 0.6336, 0.1313], ["C", "2i", 0.3305, 0.1374, 0.5305], ["C", "2i", 0.3881, 0.7998, 0.833], ["C", "2i", 0.4377, 0.6383, 0.4013], ["C", "2i", 0.4667, 0.7437, 0.2255], ["C", "2i", 0.474, 0.2534, 0.6361], ["O", "2i", 0.1065, 0.6209, 0.8111], ["O", "2i", 0.113, 0.7081, 0.6149], ["O", "2i", 0.2898, 0.5266, 0.6436], ["N", "2i", 0.2407, 0.1446, 0.4125], ["N", "2i", 0.3042, 0.5306, 0.3096], ["H", "2i", 0.0147, 0.0667, 0.149], ["H", "2i", -0.0004, 0.682, 0.37], ["H", "2i", 0.1371, 0.4414, 0.1077], ["H", "2i", 0.187, 0.1818, 0.9781], ["H", "2i", 0.1964, 0.3701, 0.8654], ["H", "2i", 0.2735, 0.6295, 0.0243], ["H", "2i", 0.4743, 0.639, 0.5091], ["H", "2i", 0.4694, 0.1739, 0.8081], ["S", "2i", 0.2033, 0.6463, 0.7115], ["S", "2i", 0.2726, 0.9706, 0.5525], ["F", "2i", 0.3308, 0.9179, 0.9122], ["F", "2i", 0.4863, 0.7522, 0.9232], ["F", "2i", 0.4915, 0.8459, 0.7605]], "relaxed_in": "r²SCAN+rVV10", "starting_structure": "a measured one from the Crystallography Open Database"}, "values": {"electron_mass_mₑ": 29, "electron_masses_by_direction_mₑ": {"at 19° from the normal to the ac plane": 14, "at 17° from c": 37, "at 4° from the normal to the bc plane": "over 50"}, "electron_density_of_states_mass_mₑ": 10, "effective_density_of_conduction_states_at_300_K_per_cm3": 8.1e+20, "conduction_bottom_at": "zone-boundary point k = (0.5, 0, 0)", "distance_to_the_next_conduction_band_eV": 0.18, "hole_mass_mₑ": 40, "hole_masses_by_direction_mₑ": {"at 12° from [110]": 20, "at 24° from [101]": "over 50", "at 23° from [011]": "over 50"}, "hole_density_of_states_mass_mₑ": 11, "effective_density_of_valence_states_at_300_K_per_cm3": 8.8e+20, "valence_top_at": "zone-boundary point k = (0, 0.5, 0)", "distance_to_the_next_valence_band_eV": 0.12}, "ground_state": {"method": "r²SCAN+rVV10", "program": "dft", "energy_above_hull_meV_per_atom": 294, "magnetic_order": "none"}, "notes_on_the_results": {"notes": ["Electrons, whose edge lies at the zone-boundary point k = (0.5, 0, 0): 13.9 mₑ at 19° from the normal to the ac plane, 37.2 at 17° from c and 220 at 4° from the normal to the bc plane, with a harmonic mean of 29.0. Their density-of-states mass, with all bands and valleys, is 10.1 mₑ. At the edge's own wavevector, the next band lies 0.28 eV higher. Among the states within 0.1 eV of the edge, that vertical distance falls to about 0.18 eV.", "Holes, whose edge lies at the zone-boundary point k = (0, 0.5, 0): 20.0 mₑ at 12° from [110], 56 at 24° from [101] and 130 at 23° from [011], with a harmonic mean of 39.7. Their density-of-states mass, with all bands and valleys, is 10.7 mₑ. At the edge's own wavevector, the next band lies 0.31 eV lower. Among the states within 0.1 eV of the edge, that vertical distance falls to about 0.12 eV.", "The remaining notes are on the crystal's structure and ground state.", "Its volume ends 6% smaller than in the measured structure from which it began. The calculation leaves out thermal and zero-point expansion."], "on_the_method": {"known_error": "We have no test on bands as narrow as its electrons' and holes', whose masses depend strongly on the functional, and whose real carriers often hop as small polarons."}}, "run_times": {"this_property": ["r²SCAN+rVV10 single point with band energies, 4 runs (64 atoms, 18 k-points): from 23 s (bands at 42 k-points) to 92 s (bands at 320 k-points) on 16 vCPUs (AMD EPYC), summing to 4.3 min.", "BoltzTraP2, band interpolation and Boltzmann transport (64 atoms, 5 bands, 141 irreducible k-points): 3 s on 4 vCPUs (AMD EPYC).", "Together these used 69 vCPU-minutes."]}}